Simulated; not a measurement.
{"formula": "V6Si5", "space_group": "Ibam", "property": "orbital make-up of the electronic states", "method": {"name": "r²SCAN, with Löwdin's projections of the states", "program": "our DFT code", "known_error": "In our tests on 61 crystals, our DFT code and VASP agreed within 0.05 eV on a centre and 1 point on a share nine times in ten, but another choice of orbitals often changes a share by 10 to 60% of itself, and typically moves a centre by 0.1 eV, or by 0.3 for an early metal's d and 0.7 for a metal's p."}, "notes": ["Our DFT code projects the states on free atoms' orbitals, made orthogonal by Löwdin's method, and our own script averages over energy, so counts and shares are approximate.", "A shell's centre is the mean energy of the middle 80% of its filled states, over all its element's atoms, and its marks are the means around their 10% and 90% points. Its count includes its share of the bonds, so a formally empty shell has one too.", "Energies are from the Fermi level, and states are counted down to −17 eV. A shell may have gaps between its marks, so its centre is a mean and needn't be a level. Weight in a distant band can pull a mark far out, and the centre too.", "Densities of states are of both spins, and are converged to about 5%, except beside narrow peaks and in dips. Those at the Fermi level are averaged over about 0.1 eV, so beside a steep edge they take in its tail.", "The rest of the states lies in shells that aren't named, such as most elements' outer s, or in no orbital, as between the atoms. Most metals' empty p shells aren't projected on, so their neighbours' counts and shares take in part of that weight.", "The remaining notes are on the crystal's structure and ground state.", "r²SCAN can give a metal moments that are too large, or that the real one lacks, and can choose the wrong order."], "values": {"filled_shells": {"V 3d": {"electrons_per_atom": 4.1, "centre_eV": -2.08, "lower_mark_eV": -5.1, "upper_mark_eV": -0.4}, "Si 3p": {"electrons_per_atom": 3.0, "centre_eV": -4.02, "lower_mark_eV": -8.0, "upper_mark_eV": -1.9}}, "states_at_the_fermi_level_per_eV_per_atom": 0.61, "mean_states_per_eV_per_atom_in_ranges_from_the_fermi_level": {"−1.5 to 0 eV": 0.61, "−0.3 to 0 eV": 0.58, "0 to 0.3 eV": 0.62, "0 to 1.5 eV": 0.84}, "shares_at_the_fermi_level_percent": {"V 3d": 90, "Si 3p": 5, "the rest": 5}, "states_at_the_fermi_level_per_eV_per_atom_of_its_element": {"V 3d": 1.0, "Si 3p": 0.063}}, "structure": {"cell": {"a": 7.461, "b": 15.864, "c": 4.806}, "sites": [["V", "8g", 0, 0.3107, 0.25], ["V", "8j", 0.1161, 0.1429, 0], ["V", "8j", 0.2466, 0.4349, 0], ["Si", "4a", 0, 0, 0.25], ["Si", "8j", 0.0898, 0.5635, 0], ["Si", "8j", 0.2013, 0.7862, 0]], "relaxed_in": "r²SCAN", "starting_structure": "a measured one from the Crystallography Open Database"}, "ground_state": {"method": "r²SCAN", "program": "our DFT code", "energy_above_hull_meV_per_atom": 6, "magnetic_order": "ferrimagnetic"}, "notes_on_the_results": {"notes": ["Within 1.5 eV of the Fermi level the density of states, per eV and atom and averaged over about 0.1 eV, is highest (1.02) at +1.20 eV. Within 1.5 eV of the Fermi level it is lowest (0.51) at −0.40 eV."]}, "run_times": {"this_property": ["Our DFT code, r²SCAN single point with density of states (22 atoms, 8×8×8 k-mesh, 14×14×14 k-mesh for the density of states, spin-polarised): 5.7 min on 16 vCPUs (Intel Xeon)."]}}